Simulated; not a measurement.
{"formula": "RbPrSe2", "space_group": "R-3m", "property": "refractive index and optical absorption", "method": {"name": "r²SCAN+rVV10 by independent particles, moved to HSE06's gap, without excitons, local fields, phonons or spin–orbit coupling", "program": "our DFT code"}, "notes": ["The 4f electrons of Pr are held in the core, so every transition from or to them is missing, and the real crystal can absorb light below these onsets.", "The onsets share the error of HSE06's gap. In our tests on six semiconductors with 4f electrons in the core, HSE06's gap was narrower than the measured one, mostly an edge of absorption, by 0.35 eV on average and by up to 0.6.", "Coordinates of k are in the reciprocal axes of the conventional cell.", "The remaining notes are on the crystal's structure and ground state.", "Pr is calculated as trivalent, with its 4f electrons held in the core, so their moment and levels are left out. Its PAW file is pslibrary's, regenerated with an added f projector that was set by agreement with VASP.", "The gap in r²SCAN+rVV10 is usually too narrow, but the 4f levels that are left out, above all Pr's and Tb's, can really lie inside a wide gap, and make the real one narrower still."], "values": {"refractive_index_at_long_wavelengths": 2.27, "electronic_permittivity": 5.15, "refractive_index_at_589_nm": 2.43, "refractive_index_at_589_nm_by_polarisation": {"across c": 2.48, "along c": 2.31}, "birefringence_at_long_wavelengths": 0.123, "birefringence_at_589_nm": 0.172, "abbe_number": 9.8, "onset_of_direct_absorption_at_1_per_μm_eV": 3.22, "onset_above_band_gap_eV": 0.57, "onset_of_direct_absorption_at_10_per_μm_eV": 3.33, "direct_absorption_at_589_nm_per_μm": 0, "efficiency_of_an_ideal_solar_cell_0.5_μm_thick_by_direct_absorption_percent": 2.1}, "structure": {"cell": {"a": 4.37, "c": 23.75}, "sites": [["Rb", "3a", 0, 0, 0], ["Pr", "3b", 0, 0, 0.5], ["Se", "6c", 0, 0, 0.2351]], "relaxed_in": "r²SCAN+rVV10", "starting_structure": "a measured one from the Crystallography Open Database"}, "ground_state": {"method": "r²SCAN+rVV10", "program": "our DFT code", "energy_above_hull_meV_per_atom": 0, "magnetic_order_without_4f_moments": "none"}, "notes_on_the_results": {"notes": ["Every transition is moved up by 0.54 eV, which makes the least direct gap 3.22 eV, as in HSE06. The band gap in HSE06 is 2.65 eV, and without phonons nothing is absorbed between the two.", "The transition across r²SCAN+rVV10's least direct gap, at the zone-boundary point k = (0, 0.5, 1), is allowed: its Kane energy 2|p|²/m is 1.83 eV, as a mean over polarisations (2.7 across c and 0.00 along c). Another strong transition lies only 0.06 eV higher, and isn't counted.", "The polarisations' onsets lie close together: their spread, from where one reaches 1 per μm to where all do, is 0.05 eV.", "Up to 10 eV, the mean ε₂, smoothed, has peaks of 7.6 at 3.9 eV and 9.2 at 6.6 eV.", "Sunlight (AM1.5G) offers 4.5 mA/cm² above the band gap of 2.65 eV, of which a film 500 nm thick on a mirror, with no reflection at its front, absorbs 1.0 by direct transitions. With only the radiative loss of a perfect absorber with that gap, a film's efficiency would be 2.1%. With so indirect a gap a real film also absorbs with a phonon's help, as silicon does, and could be far more efficient."], "on_the_method": {"known_error": "We have no test with 4f electrons held in the core, and in our tests on 54 other crystals with direct gaps over 1.2 eV, it missed the refractive index measured below the gap by 3% on average."}}, "run_times": {"this_property": ["Our DFT code, HSE06 single point with band energies (4 atoms, 81 k-points, bands at 3 k-points): 34 s on 16 vCPUs (AMD EPYC).", "Our DFT code, r²SCAN+rVV10 single point with independent-particle optics, 2 runs (4 atoms, 196 k-points): 11 s (1 k-point for the optics, 15 empty bands) and 2.0 min (29 empty bands) on 4 vCPUs (AMD EPYC).", "Together these used 18 vCPU-minutes."]}}